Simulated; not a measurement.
{"formula": "SrSnO3", "space_group": "Pnma", "property": "lattice thermal conductivity", "of": {"temperature_K": 300}, "method": {"name": "the phonons' Boltzmann equation with three-phonon, four-phonon and isotope scattering, and wave-like tunnelling between branches, on forces from r²SCAN", "program": "The DFT code, phono3py 4.13 and FourPhonon 1.3, with our own scripts for the force constants", "known_error": "In our test of r²SCAN near 300 K on 44 crystals that are bonded in three dimensions, it lay typically 13% above single crystals' measured values and 50% above polycrystals', and one in ten was off by a factor of 2."}, "notes": ["The conductivity is a mean over directions, for the perfect lattice as it is at 0 K, whether or not that survives to this temperature.", "The force constants were fitted to the forces in 70 randomly displaced supercells, with Born charges found by perturbation theory with r²SCAN.", "The strongest bonds set the cubic forces' share, which says little of a loosely held atom.", "The carriers' medians are weighted by the heat that each mode carries, and that of the free path needn't be the product of the other two. These medians follow whichever modes still carry the heat, so more scattering can raise them.", "Branches are counted from the lowest at each wavevector.", "The phonons' mesh has 405 wavevectors, and a listed mode's share of the heat is that of all its equivalent wavevectors together. The modes nearest Γ also stand for the longer waves that the mesh misses, so their shares, and those of the lowest frequencies, depend on the mesh.", "Tunnelling between branches is in the conductivity, and is left out of the shares of the heat and of the medians. Tunnelling isn't calculated again for any figure in grains, with one isotope or without four-phonon scattering.", "The grains' walls are taken to scatter every phonon.", "Wavevectors q are in the reciprocal axes of the conventional cell.", "The values leave out spin–orbit coupling.", "The remaining notes are on the crystal's structure and ground state.", "The gap in r²SCAN is typically 20 to 30% too narrow, by our tests."], "values": {"conductivity_W_per_m_K": 4.9, "conductivity_by_axis_W_per_m_K": {"a": 4.9, "b": 5.0, "c": 4.8}, "isotopically_pure_conductivity_W_per_m_K": 4.9, "conductivity_in_100_nm_grains_W_per_m_K": 3.5, "lattice_thermal_diffusivity_mm2_per_s": 1.9, "isochoric_heat_capacity_MJ_per_m3_K": 2.53, "heat_carriers": {"median_free_path_nm": 27, "median_speed_km_per_s": 3.2, "median_lifetime_ps": 8.7, "percent_of_heat_capacity_that_carries_half_the_heat": 0.66}, "frequency_below_which_heat_is_carried_cm-1": {"50%": 68, "90%": 295}, "percent_of_heat_by_frequency_cm-1": {"0 to 100": 66, "100 to 200": 17, "200 to 300": 7, "300 to 400": 3, "400 to 500": 1, "500 to 600": 4, "over 600": 1}, "percent_of_heat_by_branch": {"1": 19, "2": 23, "3": 23, "4": 1, "5": 1, "6": 1, "7 to 60": 32}, "modes_that_carry_the_most_heat": [{"branch": 3, "at": "q = (0, 0, 1/9)", "equivalent_wavevectors": 2, "frequency_cm-1": 41, "speed_km_per_s": 6.2, "lifetime_ps": 33, "percent_of_heat": 3.7}, {"branch": 3, "at": "q = (1/9, 0, 0)", "equivalent_wavevectors": 2, "frequency_cm-1": 41, "speed_km_per_s": 6.2, "lifetime_ps": 33, "percent_of_heat": 3.5}, {"branch": 3, "at": "q = (0, 1/5, 1/9)", "equivalent_wavevectors": 4, "frequency_cm-1": 68, "speed_km_per_s": 6.2, "lifetime_ps": 14, "percent_of_heat": 3.3}, {"branch": 3, "at": "q = (1/9, 1/5, 1/9)", "equivalent_wavevectors": 8, "frequency_cm-1": 79, "speed_km_per_s": 5.7, "lifetime_ps": 8.7, "percent_of_heat": 2.9}, {"branch": 3, "at": "q = (1/9, 1/5, 0)", "equivalent_wavevectors": 4, "frequency_cm-1": 68, "speed_km_per_s": 6.1, "lifetime_ps": 13, "percent_of_heat": 2.9}, {"branch": 3, "at": "q = (0, 1/5, 0)", "equivalent_wavevectors": 2, "frequency_cm-1": 53, "speed_km_per_s": 6.2, "lifetime_ps": 16, "percent_of_heat": 2.4}, {"branch": 2, "at": "q = (1/9, 0, 1/9)", "equivalent_wavevectors": 4, "frequency_cm-1": 34, "speed_km_per_s": 3.6, "lifetime_ps": 35, "percent_of_heat": 2.3}, {"branch": 2, "at": "q = (1/9, 0, 0)", "equivalent_wavevectors": 2, "frequency_cm-1": 25, "speed_km_per_s": 3.8, "lifetime_ps": 56, "percent_of_heat": 2.3}], "heat_capacity_weighted_anharmonic_linewidth_percent_of_frequency": 2.7, "cubic_forces_at_classical_thermal_displacements_percent_of_harmonic": 15, "four_phonon_percent_of_heat_carrying_phonons_scattering": 11, "tunnelling_percent_of_conductivity": 10}, "measured": ["Measured: thermal conductivity 4.5 W/(m K) (polycrystal, 295 K)."], "structure": {"cell": {"a": 5.73, "b": 8.087, "c": 5.721}, "sites": [["Sr", "4c", 0.0268, 0.25, 0.4944], ["Sn", "4a", 0, 0, 0], ["O", "4c", 0.4865, 0.25, 0.5673], ["O", "8d", 0.2178, 0.5354, 0.7174]], "relaxed_in": "r²SCAN", "starting_structure": "a measured one from the Crystallography Open Database"}, "ground_state": {"method": "r²SCAN", "program": "dft", "energy_above_hull_meV_per_atom": 0, "magnetic_order": "none"}, "notes_on_the_results": {"notes": ["The conductivity would be 12% higher without four-phonon scattering, and 1% lower in the relaxation-time approximation.", "Our own correction for the longest sound waves, which phono3py's mesh samples poorly, gives 14% of the conductivity.", "A separate calculation of its harmonic spectrum, by frozen waves, found no imaginary mode at its own wavevectors."]}, "run_times": {"this_property": ["Drawing of randomly displaced supercells: 2 s on 4 vCPUs (AMD EPYC).", "r²SCAN single point, 74 runs: from 8 s (60 atoms, 2×2×2 k-mesh) to 23 s (100 atoms, 9 k-points) on 16 vCPUs (AMD EPYC), summing to 16 min.", "r²SCAN DFPT permittivity and Born charges with their ground state (20 atoms, 72 k-points, further k-points of its own for the field's response): 45 s on 16 vCPUs (Intel Xeon).", "phono3py and FourPhonon, phonon Boltzmann transport with three-phonon scattering and randomly sampled four-phonon processes, after a fit of force constants to given forces (20 atoms, 405 three-phonon q-points): 4.7 min on 16 vCPUs (AMD EPYC).", "Together these used 5.7 vCPU-hours."]}}